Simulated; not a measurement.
{"material": "NbRh₃ on 4H-SiC(000-1)", "family": "contacts to silicon carbide", "design": {"semiconductor": "4H-SiC", "face": "(000-1)", "contact": "NbRh3"}, "name": "NbRh₃ on 4H-SiC(000-1)", "semiconductor": "4H-SiC", "semiconductor_face": "(000-1)", "contact": "NbRh3", "contact_structure": "relaxed from COD 1539040", "contact_space_group": "Pm-3m", "spin": "none, so any magnetic order is left out", "terminating_element": null, "segregated_element": null, "method": "Periodic cells of alternating semiconductor and contact, each with two interfaces and its own orientation of the contact, which takes the strain. The learned potential PET-MAD chose each cell's endings and arrangement. Our DFT code then relaxed all but the semiconductor's middle in r²SCAN (PAW, 480 eV). A barrier joins r²SCAN's Fermi level to the bulk's HSE06 band edges through the electrostatic potential in that middle, with spin–orbit coupling in the valence edge. It is the named face's, and the interface energy is the mean of that face's and the opposite one's. The interface energy is against the bulk semiconductor and the strained contact, whose strain energy is the learned potential's, at the chemical potentials given, which are in the middle of any range that is left free, and against the pure element for any added atoms. That with no reservoir has each cell at the potentials that favour it least, of those that the two crystals allow. A relaxation has settled once its forces are under 0.12 eV/Å and the next step promises under 0.03 eV, or once they are under 0.35 eV/Å and two steps have gained under 0.03 eV.", "check_against_measurements": {"summary": "This method failed its comparison with measurements on such contacts. Against 8 published barriers of cleanly laid or reacted contacts on bare 6H-SiC, it was 0.39 eV off (root mean square), and 0.18 eV too high on average. Seven more, on oxygen-covered 3C-SiC, were 0.71 eV too low. Over all 15, the difference between two contacts was 0.51 eV off, which is worse than the 0.41 eV of predicting none, and had the right sign in only 12 of 23 pairs that differ by 0.2 eV or more. Most compounds, and interface energies, are unchecked. The calculated gaps are 0.11 to 0.14 eV under the measured ones in Hara's thesis (Kyoto University). So these values are this method's, and aren't known to be a real contact's.", "properties": {}}, "notes": ["on this polar face the barrier is rough, as the potential's slope in the semiconductor's middle is followed in a straight line to the face", "every interface is clean and at 0 K; the search lets the outer 3 to 4 Å of each crystal mix, which for a reactive metal can take up most or all of the contact, as that may be only 11 Å thick", "the search is short and can miss the lowest arrangement, and the barriers have no image lowering or band bending", "the k-mesh is shifted to leave out the zone's centre, so states at a band's very edge aren't sampled; a negative barrier means that the Fermi level lies in the band, and its size is rough", "VASP supplied the band edges' small steps from the k-mesh to the true extrema, and the spin–orbit shift", "the search could add or remove outer atoms, so the element that meets the contact needn't be the one that usually ends this face"], "electron_barrier_eV": 1.08, "hole_barrier_eV": 2.05, "hse06_band_gap_eV": 3.14, "interface_energy_J_per_m2": 1.02, "interface_energy_with_no_reservoir_J_per_m2": 1.81, "values_are": "means over the cells", "cells_without_a_result": 0, "barrier_standard_error_eV": 0.29, "barrier_standard_error_is": "from these cells' scatter", "chemical_potentials_against_the_elements_eV": {"Si": -0.36, "C": -0.36, "Nb": -1.15, "Rh": -0.38}, "cells": [{"contact_face": "(100)", "contact_strains_percent": [1.3, -2.6], "area_angstrom2": 73.7, "formula": "C72Nb15Rh54Si82", "electron_barrier_eV": 0.79, "hole_barrier_eV": 2.34, "interface_energy_J_per_m2": 0.94, "rough_electron_barrier_at_the_opposite_face_eV": 1.29, "k_mesh": [6, 2, 1], "largest_force_eV_per_angstrom": 0.079, "relaxation_settled": true, "thickest_mixed_layer_angstrom": 0.6, "contact_atoms": 69, "contact_atoms_over_3.6_angstrom_from_the_semiconductors": 39, "structure_from_the_learned_potential": {"lattice_angstrom": [[4.614, 2.664, 0.0], [-9.227, 10.655, 0.0], [-3.423, 5.255, 35.401]], "species": ["Nb", "Nb", "Rh", "Rh", "Rh", "Rh", "Rh", "Nb", "Nb", "Nb", "Si", "Rh", "Rh", "Rh", "Rh", "Rh", "Rh", "Rh", "Rh", "Rh", "Si", "Si", "Si", "Si", "Si", "Si", "Si", "Si", "Si", "C", "C", "C", "C", "C", "C", "C", "C", "C", "Si", "Si", "Si", "Si", "Si", "Si", "Si", "Si", "Si", "C", "C", "C", "C", "C", "C", "C", "C", "C", "Si", "Si", "Si", "Si", "Si", "Si", "Si", "Si", "Si", "C", "C", "C", "C", "C", "C", "C", "C", "C", "Si", "Si", "Si", "Si", "Si", "Si", "Si", "Si", "Si", "C", "C", "C", "C", "C", "C", "C", "C", "C", "Si", "Si", "Si", "Si", "Si", "Si", "Si", "Si", "Si", "C", "C", "C", "C", "C", "C", "C", "C", "C", "Si", "Si", "Si", "Si", "Si", "Si", "Si", "Si", "Si", "C", "C", "C", "C", "C", "C", "C", "C", "C", "Si", "Si", "Si", "Si", "Si", "Si", "Si", "Si", "Si", "C", "C", "C", "C", "C", "C", "C", "C", "C", "Si", "Si", "Si", "Si", "Si", "Si", "Si", "Si", "Si", "C", "C", "C", "C", "C", "C", "C", "C", "C", "Si", "Si", "Si", "Si", "Si", "Si", "Si", "Si", "Si", "Rh", "Rh", "Rh", "Rh", "Rh", "Rh", "Rh", "Rh", "Rh", "Rh", "Rh", "Rh", "Rh", "Rh", "Nb", "Nb", "Nb", "Nb", "Nb", "Rh", "Rh", "Rh", "Rh", "Rh", "Rh", "Rh", "Rh", "Rh", "Rh", "Rh", "Nb", "Nb", "Nb", "Nb", "Nb", "Rh", "Rh", "Rh", "Rh", "Rh", "Rh", "Rh", "Rh", "Rh", "Rh", "Rh", "Rh", "Rh", "Rh", "Rh"], "cartesian_positions_angstrom": [[0.918, 4.724, -14.511], [-0.158, 0.758, -14.442], [-1.4, 3.238, -14.447], [-3.302, 11.824, -14.348], [2.074, 2.204, -14.399], [-0.495, 7.043, -14.35], [-4.314, 8.037, -14.326], [-5.694, 10.445, -14.324], [-1.924, 9.418, -14.3], [-2.864, 5.636, -14.298], [0.243, 2.823, -12.714], [-0.767, 5.052, -12.58], [-2.364, 7.546, -12.56], [-3.776, 9.945, -12.549], [-5.183, 12.375, -12.551], [2.565, 4.062, -12.466], [-3.17, 3.885, -12.316], [-6.188, 8.84, -12.184], [-4.682, 6.281, -12.19], [-7.734, 11.501, -12.116], [-4.554, 8.028, -10.478], [-1.55, 2.685, -10.432], [-3.047, 5.353, -10.423], [-6.11, 10.659, -10.432], [-3.093, 10.66, -10.391], [-1.543, 7.986, -10.386], [-4.64, 13.3, -10.385], [1.56, 2.691, -10.396], [-0.011, 5.34, -10.386], [-6.13, 8.881, -9.804], [-4.597, 6.232, -9.804], [-3.076, 3.565, -9.767], [-7.676, 11.54, -9.79], [3.086, 3.569, -9.748], [0.003, 3.55, -9.764], [-3.059, 8.894, -9.743], [-4.611, 11.542, -9.737], [-1.535, 6.224, -9.733], [-6.144, 8.878, -7.894], [-4.612, 6.226, -7.892], [-3.076, 3.562, -7.87], [-7.686, 11.54, -7.882], [-3.076, 8.882, -7.862], [3.075, 3.561, -7.856], [0.002, 3.549, -7.868], [-4.616, 11.542, -7.854], [-1.539, 6.219, -7.852], [-6.148, 7.108, -7.266], [-7.682, 9.766, -7.268], [-0.0, 7.117, -7.259], [3.07, 1.778, -7.253], [1.535, 4.448, -7.251], [0.008, 1.771, -7.254], [-4.618, 9.765, -7.251], [-3.081, 7.105, -7.25], [-1.536, 4.438, -7.248], [0.004, 1.775, -5.352], [-7.685, 9.768, -5.358], [-6.154, 12.432, -5.352], [-6.149, 7.107, -5.359], [-4.616, 9.767, -5.352], [0.001, 7.11, -5.355], [-3.078, 7.104, -5.352], [1.537, 4.444, -5.351], [-1.537, 4.44, -5.35], [1.539, 0.886, -4.723], [-6.152, 8.879, -4.723], [-4.612, 11.545, -4.728], [-4.615, 6.219, -4.721], [-3.074, 8.882, -4.726], [-3.077, 3.555, -4.722], [-1.537, 6.218, -4.725], [3.076, 3.554, -4.724], [0.001, 3.551, -4.722], [1.538, 0.888, -2.832], [-6.152, 8.879, -2.832], [-4.614, 11.543, -2.832], [-4.614, 6.215, -2.832], [-3.076, 8.879, -2.832], [-3.076, 3.552, -2.832], [-1.538, 6.215, -2.832], [3.076, 3.552, -2.832], [0.0, 3.552, -2.832], [-6.152, 10.655, -2.209], [-4.614, 7.991, -2.209], [-3.076, 10.655, -2.209], [-3.076, 5.327, -2.209], [-1.538, 7.991, -2.209], [-1.538, 2.664, -2.209], [0.0, 5.327, -2.209], [0.0, 0.0, -2.209], [1.538, 2.664, -2.209], [-6.152, 10.655, -0.315], [-4.614, 7.991, -0.315], [-3.076, 10.655, -0.315], [-3.076, 5.327, -0.315], [-1.538, 7.991, -0.315], [-1.538, 2.664, -0.315], [0.0, 5.327, -0.315], [0.0, 0.0, -0.315], [1.538, 2.664, -0.315], [1.538, 0.888, 0.315], [-6.152, 8.879, 0.315], [-4.614, 11.543, 0.315], [-4.614, 6.215, 0.315], [-3.076, 8.879, 0.315], [-3.076, 3.552, 0.315], [-1.538, 6.215, 0.315], [3.076, 3.552, 0.315], [0.0, 3.552, 0.315], [1.538, 0.888, 2.203], [-6.152, 8.879, 2.203], [-4.614, 11.543, 2.203], [-4.614, 6.215, 2.203], [-3.076, 8.879, 2.203], [-3.076, 3.552, 2.203], [-1.538, 6.215, 2.203], [3.076, 3.552, 2.203], [0.0, 3.552, 2.203], [0.0, 1.776, 2.826], [-7.69, 9.767, 2.826], [-6.152, 12.431, 2.826], [-6.152, 7.103, 2.826], [-4.614, 9.767, 2.826], [0.0, 7.103, 2.826], [-3.076, 7.103, 2.826], [1.538, 4.44, 2.826], [-1.538, 4.44, 2.826], [-0.005, 1.772, 4.727], [-7.695, 9.774, 4.71], [-6.148, 12.436, 4.74], [-6.161, 7.111, 4.702], [-4.609, 9.758, 4.708], [-0.006, 7.11, 4.708], [-3.073, 7.091, 4.702], [1.545, 4.439, 4.74], [-1.534, 4.431, 4.71], [1.532, 0.892, 5.359], [-6.16, 8.892, 5.336], [-4.602, 11.526, 5.355], [-4.629, 6.233, 5.333], [-3.067, 8.856, 5.333], [-3.084, 3.569, 5.355], [-1.531, 6.2, 5.336], [3.085, 3.557, 5.434], [0.001, 3.543, 5.36], [-6.171, 8.904, 7.207], [-4.653, 6.264, 7.203], [-3.051, 8.818, 7.204], [-1.525, 6.182, 7.208], [-3.109, 3.604, 7.234], [-0.0, 3.54, 7.239], [1.529, 0.89, 7.239], [-4.583, 11.485, 7.235], [3.09, 3.557, 7.376], [-3.125, 5.432, 7.843], [-3.007, 10.557, 7.843], [0.024, 5.292, 7.863], [-6.168, 10.69, 7.864], [-1.489, 7.92, 7.851], [-4.648, 8.066, 7.851], [-1.58, 2.759, 7.922], [1.526, 2.654, 7.92], [-9.163, 10.567, 7.924], [-3.38, 5.915, 9.674], [-2.714, 10.09, 9.675], [-1.879, 3.317, 9.74], [-4.847, 8.448, 9.708], [-1.255, 7.553, 9.709], [-4.213, 12.687, 9.744], [-6.295, 10.95, 9.737], [0.186, 5.051, 9.736], [1.528, 2.654, 9.82], [-4.472, 10.449, 11.088], [0.663, 6.88, 11.089], [-6.783, 9.124, 11.094], [-1.639, 5.539, 11.094], [-3.056, 7.992, 11.082], [-5.368, 6.67, 11.083], [2.013, 4.483, 11.272], [3.355, 2.161, 11.278], [-0.257, 3.168, 11.304], [1.084, 0.851, 11.307], [-4.922, 8.568, 13.148], [-1.194, 7.43, 13.149], [-2.159, 3.765, 13.213], [-3.965, 12.228, 13.215], [-2.583, 9.844, 13.222], [-3.537, 6.158, 13.221], [-0.757, 1.341, 13.273], [-6.309, 10.967, 13.294], [0.191, 5.031, 13.293], [1.558, 2.674, 13.313], [1.094, 0.8, 15.203], [-4.431, 10.388, 15.152], [-1.688, 5.604, 15.15], [2.007, 4.549, 15.201], [-5.37, 6.668, 15.107], [-0.306, 3.21, 15.206], [3.412, 2.13, 15.201], [-3.06, 7.995, 15.104], [0.623, 6.94, 15.148], [-6.745, 9.059, 15.152], [-0.753, 1.334, 17.187], [-6.28, 10.955, 17.12], [-3.516, 6.125, 17.106], [0.156, 5.051, 17.127], [-2.607, 9.86, 17.114], [1.56, 2.68, 17.15], [-3.974, 12.263, 17.129], [-1.215, 7.46, 17.081], [-2.159, 3.733, 17.133], [-4.903, 8.531, 17.083], [1.11, 0.804, 19.071], [-4.44, 10.418, 19.061], [-1.698, 5.588, 19.048], [2.001, 4.536, 19.117], [-5.352, 6.643, 19.005], [-0.3, 3.207, 19.072], [3.404, 2.146, 19.12], [-3.06, 7.998, 19.006], [0.606, 6.91, 19.072], [-6.732, 9.083, 19.031]]}, "structure_relaxed_in_r2scan": {"lattice_angstrom": [[4.614, 2.664, 0.0], [-9.227, 10.655, 0.0], [-3.421, 5.183, 35.417]], "species": ["Nb", "Nb", "Rh", "Rh", "Rh", "Rh", "Rh", "Nb", "Nb", "Nb", "Si", "Rh", "Rh", "Rh", "Rh", "Rh", "Rh", "Rh", "Rh", "Rh", "Si", "Si", "Si", "Si", "Si", "Si", "Si", "Si", "Si", "C", "C", "C", "C", "C", "C", "C", "C", "C", "Si", "Si", "Si", "Si", "Si", "Si", "Si", "Si", "Si", "C", "C", "C", "C", "C", "C", "C", "C", "C", "Si", "Si", "Si", "Si", "Si", "Si", "Si", "Si", "Si", "C", "C", "C", "C", "C", "C", "C", "C", "C", "Si", "Si", "Si", "Si", "Si", "Si", "Si", "Si", "Si", "C", "C", "C", "C", "C", "C", "C", "C", "C", "Si", "Si", "Si", "Si", "Si", "Si", "Si", "Si", "Si", "C", "C", "C", "C", "C", "C", "C", "C", "C", "Si", "Si", "Si", "Si", "Si", "Si", "Si", "Si", "Si", "C", "C", "C", "C", "C", "C", "C", "C", "C", "Si", "Si", "Si", "Si", "Si", "Si", "Si", "Si", "Si", "C", "C", "C", "C", "C", "C", "C", "C", "C", "Si", "Si", "Si", "Si", "Si", "Si", "Si", "Si", "Si", "C", "C", "C", "C", "C", "C", "C", "C", "C", "Si", "Si", "Si", "Si", "Si", "Si", "Si", "Si", "Si", "Rh", "Rh", "Rh", "Rh", "Rh", "Rh", "Rh", "Rh", "Rh", "Rh", "Rh", "Rh", "Rh", "Rh", "Nb", "Nb", "Nb", "Nb", "Nb", "Rh", "Rh", "Rh", "Rh", "Rh", "Rh", "Rh", "Rh", "Rh", "Rh", "Rh", "Nb", "Nb", "Nb", "Nb", "Nb", "Rh", "Rh", "Rh", "Rh", "Rh", "Rh", "Rh", "Rh", "Rh", "Rh", "Rh", "Rh", "Rh", "Rh", "Rh"], "cartesian_positions_angstrom": [[0.908, 4.781, -14.529], [-0.134, 0.856, -14.474], [-1.409, 3.33, -14.468], [-3.303, 11.899, -14.339], [2.09, 2.281, -14.396], [-0.512, 7.109, -14.365], [-4.31, 8.124, -14.323], [-5.689, 10.536, -14.336], [-1.924, 9.484, -14.302], [-2.846, 5.705, -14.31], [0.22, 2.901, -12.692], [-0.753, 5.124, -12.588], [-2.386, 7.602, -12.576], [-3.785, 10.019, -12.564], [-5.19, 12.484, -12.579], [2.633, 4.189, -12.485], [-3.197, 3.978, -12.355], [-6.147, 8.838, -12.197], [-4.703, 6.339, -12.225], [-7.696, 11.577, -12.075], [-4.552, 8.014, -10.47], [-1.548, 2.649, -10.408], [-3.048, 5.329, -10.419], [-6.105, 10.646, -10.435], [-3.084, 10.636, -10.39], [-1.539, 7.967, -10.394], [-4.639, 13.267, -10.387], [1.549, 2.678, -10.381], [-0.016, 5.314, -10.393], [-6.133, 8.865, -9.794], [-4.596, 6.21, -9.797], [-3.076, 3.533, -9.76], [-7.685, 11.521, -9.779], [3.09, 3.533, -9.733], [-0.002, 3.53, -9.737], [-3.05, 8.875, -9.732], [-4.602, 11.514, -9.723], [-1.538, 6.207, -9.729], [-6.146, 8.867, -7.895], [-4.612, 6.213, -7.894], [-3.077, 3.546, -7.869], [-7.691, 11.526, -7.885], [-3.076, 8.868, -7.86], [3.075, 3.542, -7.851], [-0.002, 3.534, -7.861], [-4.616, 11.526, -7.853], [-1.542, 6.206, -7.856], [-6.147, 7.097, -7.258], [-7.683, 9.755, -7.258], [-0.0, 7.103, -7.253], [3.068, 1.761, -7.244], [1.536, 4.432, -7.24], [0.005, 1.757, -7.24], [-4.618, 9.752, -7.241], [-3.081, 7.094, -7.241], [-1.539, 4.428, -7.239], [0.002, 1.766, -5.348], [-7.686, 9.762, -5.357], [-6.155, 12.423, -5.35], [-6.149, 7.1, -5.358], [-4.616, 9.759, -5.35], [0.0, 7.102, -5.355], [-3.079, 7.097, -5.351], [1.535, 4.437, -5.349], [-1.539, 4.434, -5.349], [1.538, 0.881, -4.717], [-6.153, 8.873, -4.719], [-4.612, 11.539, -4.723], [-4.616, 6.212, -4.718], [-3.074, 8.876, -4.722], [-3.077, 3.549, -4.718], [-1.538, 6.213, -4.72], [3.074, 3.546, -4.719], [-0.001, 3.545, -4.718], [1.538, 0.888, -2.832], [-6.152, 8.879, -2.832], [-4.614, 11.543, -2.832], [-4.614, 6.215, -2.832], [-3.076, 8.879, -2.832], [-3.076, 3.552, -2.832], [-1.538, 6.215, -2.832], [3.076, 3.552, -2.832], [0.0, 3.552, -2.832], [-6.152, 10.655, -2.209], [-4.614, 7.991, -2.209], [-3.076, 10.655, -2.209], [-3.076, 5.327, -2.209], [-1.538, 7.991, -2.209], [-1.538, 2.664, -2.209], [0.0, 5.327, -2.209], [0.0, 0.0, -2.209], [1.538, 2.664, -2.209], [-6.152, 10.655, -0.315], [-4.614, 7.991, -0.315], [-3.076, 10.655, -0.315], [-3.076, 5.327, -0.315], [-1.538, 7.991, -0.315], [-1.538, 2.664, -0.315], [0.0, 5.327, -0.315], [0.0, 0.0, -0.315], [1.538, 2.664, -0.315], [1.538, 0.888, 0.315], [-6.152, 8.879, 0.315], [-4.614, 11.543, 0.315], [-4.614, 6.215, 0.315], [-3.076, 8.879, 0.315], [-3.076, 3.552, 0.315], [-1.538, 6.215, 0.315], [3.076, 3.552, 0.315], [0.0, 3.552, 0.315], [1.538, 0.888, 2.203], [-6.152, 8.879, 2.203], [-4.614, 11.543, 2.203], [-4.614, 6.215, 2.203], [-3.076, 8.879, 2.203], [-3.076, 3.552, 2.203], [-1.538, 6.215, 2.203], [3.076, 3.552, 2.203], [0.0, 3.552, 2.203], [0.0, 1.776, 2.826], [-7.69, 9.767, 2.826], [-6.152, 12.431, 2.826], [-6.152, 7.103, 2.826], [-4.614, 9.767, 2.826], [0.0, 7.103, 2.826], [-3.076, 7.103, 2.826], [1.538, 4.44, 2.826], [-1.538, 4.44, 2.826], [-0.003, 1.773, 4.731], [-7.694, 9.773, 4.714], [-6.149, 12.434, 4.743], [-6.162, 7.11, 4.704], [-4.611, 9.757, 4.71], [-0.007, 7.11, 4.71], [-3.075, 7.091, 4.704], [1.543, 4.439, 4.743], [-1.534, 4.433, 4.713], [1.532, 0.892, 5.359], [-6.162, 8.891, 5.335], [-4.602, 11.523, 5.353], [-4.631, 6.234, 5.329], [-3.068, 8.854, 5.33], [-3.086, 3.571, 5.352], [-1.532, 6.2, 5.334], [3.086, 3.557, 5.427], [0.001, 3.544, 5.359], [-6.169, 8.901, 7.211], [-4.651, 6.265, 7.203], [-3.051, 8.82, 7.203], [-1.527, 6.189, 7.211], [-3.113, 3.605, 7.235], [-0.001, 3.547, 7.246], [1.535, 0.889, 7.246], [-4.586, 11.484, 7.235], [3.082, 3.554, 7.373], [-3.126, 5.435, 7.84], [-3.008, 10.556, 7.84], [0.02, 5.298, 7.867], [-6.167, 10.686, 7.867], [-1.489, 7.926, 7.843], [-4.646, 8.066, 7.844], [-1.582, 2.76, 7.907], [1.519, 2.653, 7.927], [-9.165, 10.568, 7.908], [-3.358, 5.884, 9.683], [-2.736, 10.132, 9.683], [-1.854, 3.271, 9.738], [-4.828, 8.425, 9.716], [-1.269, 7.587, 9.716], [-4.246, 12.74, 9.739], [-6.275, 10.914, 9.752], [0.162, 5.09, 9.75], [1.528, 2.657, 9.835], [-4.465, 10.452, 11.112], [0.666, 6.889, 11.111], [-6.767, 9.117, 11.12], [-1.639, 5.56, 11.118], [-3.05, 8.007, 11.095], [-5.356, 6.673, 11.096], [2.011, 4.489, 11.277], [3.355, 2.163, 11.279], [-0.252, 3.181, 11.297], [1.094, 0.852, 11.299], [-4.916, 8.566, 13.17], [-1.196, 7.44, 13.168], [-2.16, 3.777, 13.222], [-3.958, 12.225, 13.225], [-2.58, 9.849, 13.269], [-3.53, 6.154, 13.271], [-0.754, 1.342, 13.28], [-6.304, 10.969, 13.308], [0.195, 5.034, 13.307], [1.554, 2.676, 13.31], [1.097, 0.805, 15.206], [-4.429, 10.393, 15.17], [-1.681, 5.605, 15.167], [2.013, 4.547, 15.206], [-5.364, 6.669, 15.131], [-0.296, 3.213, 15.209], [3.408, 2.135, 15.203], [-3.056, 7.999, 15.132], [0.63, 6.938, 15.167], [-6.743, 9.064, 15.168], [-0.746, 1.339, 17.198], [-6.279, 10.957, 17.136], [-3.503, 6.121, 17.118], [0.165, 5.055, 17.146], [-2.607, 9.875, 17.124], [1.563, 2.683, 17.152], [-3.978, 12.276, 17.13], [-1.208, 7.46, 17.094], [-2.145, 3.726, 17.135], [-4.899, 8.534, 17.093], [1.112, 0.824, 19.081], [-4.438, 10.42, 19.056], [-1.694, 5.599, 19.056], [2.006, 4.546, 19.128], [-5.34, 6.65, 19.02], [-0.291, 3.21, 19.085], [3.41, 2.155, 19.129], [-3.049, 8.017, 19.009], [0.61, 6.914, 19.084], [-6.729, 9.08, 19.038]]}}, {"contact_face": "(111)", "contact_strains_percent": [-2.6, -2.6], "area_angstrom2": 24.6, "formula": "C24Nb5Rh17Si29", "electron_barrier_eV": 1.37, "hole_barrier_eV": 1.76, "interface_energy_J_per_m2": 1.1, "rough_electron_barrier_at_the_opposite_face_eV": 1.76, "k_mesh": [6, 6, 1], "largest_force_eV_per_angstrom": 0.082, "relaxation_settled": true, "thickest_mixed_layer_angstrom": 1.2, "contact_atoms": 22, "contact_atoms_over_3.6_angstrom_from_the_semiconductors": 9, "structure_from_the_learned_potential": {"lattice_angstrom": [[4.614, 2.664, 0.0], [-4.614, 2.664, 0.0], [-1.011, -0.193, 35.954]], "species": ["Nb", "Rh", "Rh", "Rh", "Si", "Rh", "Rh", "Rh", "Si", "Si", "Si", "C", "C", "C", "Si", "Si", "Si", "C", "C", "C", "Si", "Si", "Si", "C", "C", "C", "Si", "Si", "Si", "C", "C", "C", "Si", "Si", "Si", "C", "C", "C", "Si", "Si", "Si", "C", "C", "C", "Si", "Si", "Si", "C", "C", "C", "Si", "Si", "Si", "C", "C", "C", "Si", "Si", "Si", "Rh", "Rh", "Nb", "Si", "Rh", "Rh", "Rh", "Nb", "Nb", "Rh", "Rh", "Rh", "Nb", "Rh", "Rh", "Rh"], "cartesian_positions_angstrom": [[-1.529, 4.45, -15.009], [-3.784, 3.137, -15.053], [-1.532, 1.72, -15.055], [0.728, 3.146, -15.034], [0.015, 1.783, -13.03], [-2.051, 2.959, -12.72], [0.024, 4.736, -12.717], [2.065, 2.98, -12.707], [-1.544, 2.685, -10.429], [1.558, 2.665, -10.423], [-0.008, 5.315, -10.425], [-1.526, 0.903, -9.767], [0.006, 3.54, -9.766], [1.525, 0.893, -9.766], [-1.536, 0.894, -7.878], [0.002, 3.551, -7.878], [-3.079, 3.555, -7.878], [-1.538, 4.442, -7.255], [1.537, 4.442, -7.251], [-0.0, 1.778, -7.246], [-0.0, 1.778, -5.356], [1.538, 4.441, -5.357], [-1.538, 4.441, -5.359], [1.538, 0.889, -4.72], [-1.538, 0.889, -4.72], [-0.0, 3.554, -4.72], [1.538, 0.888, -2.832], [-1.538, 0.888, -2.832], [0.0, 3.552, -2.832], [-1.538, 2.664, -2.209], [0.0, 0.0, -2.209], [1.538, 2.664, -2.209], [-1.538, 2.664, -0.315], [0.0, 0.0, -0.315], [1.538, 2.664, -0.315], [1.538, 0.888, 0.315], [-1.538, 0.888, 0.315], [0.0, 3.552, 0.315], [1.538, 0.888, 2.203], [-1.538, 0.888, 2.203], [0.0, 3.552, 2.203], [0.0, 1.776, 2.826], [1.538, 4.44, 2.826], [-1.538, 4.44, 2.826], [0.004, 1.778, 4.719], [1.533, 4.441, 4.72], [-1.539, 4.434, 4.72], [1.536, 0.886, 5.371], [-1.537, 0.887, 5.326], [-0.002, 3.551, 5.372], [-1.537, 0.887, 7.191], [1.54, 0.886, 7.269], [-0.001, 3.546, 7.274], [1.556, 2.671, 7.857], [-0.013, 0.005, 7.866], [-1.543, 2.643, 7.871], [1.844, 2.872, 9.72], [-1.602, 2.305, 9.744], [-0.268, 0.152, 9.746], [0.311, 2.04, 11.201], [-1.621, 4.02, 11.29], [1.014, 4.659, 11.808], [-1.32, 0.84, 12.334], [-0.267, 2.953, 13.823], [-2.562, 1.584, 14.2], [-0.18, 0.229, 14.208], [2.031, 1.588, 14.091], [-0.975, 1.615, 16.407], [-1.008, 4.249, 16.343], [1.297, 2.914, 16.352], [-3.288, 2.929, 16.428], [0.534, 4.252, 18.678], [0.54, 1.593, 18.659], [-1.765, 2.924, 18.66], [2.844, 2.921, 18.616]]}, "structure_relaxed_in_r2scan": {"lattice_angstrom": [[4.614, 2.664, 0.0], [-4.614, 2.664, 0.0], [-1.017, -0.234, 35.938]], "species": ["Nb", "Rh", "Rh", "Rh", "Si", "Rh", "Rh", "Rh", "Si", "Si", "Si", "C", "C", "C", "Si", "Si", "Si", "C", "C", "C", "Si", "Si", "Si", "C", "C", "C", "Si", "Si", "Si", "C", "C", "C", "Si", "Si", "Si", "C", "C", "C", "Si", "Si", "Si", "C", "C", "C", "Si", "Si", "Si", "C", "C", "C", "Si", "Si", "Si", "C", "C", "C", "Si", "Si", "Si", "Rh", "Rh", "Nb", "Si", "Rh", "Rh", "Rh", "Nb", "Nb", "Rh", "Rh", "Rh", "Nb", "Rh", "Rh", "Rh"], "cartesian_positions_angstrom": [[-1.525, 4.444, -14.974], [-3.78, 3.132, -15.048], [-1.532, 1.716, -15.054], [0.73, 3.147, -15.019], [0.019, 1.782, -13.021], [-2.041, 2.942, -12.72], [0.023, 4.749, -12.708], [2.054, 2.969, -12.69], [-1.541, 2.685, -10.419], [1.553, 2.658, -10.408], [-0.014, 5.315, -10.416], [-1.53, 0.905, -9.77], [0.008, 3.538, -9.766], [1.52, 0.888, -9.767], [-1.536, 0.894, -7.876], [0.004, 3.549, -7.874], [-3.081, 3.55, -7.875], [-1.538, 4.44, -7.256], [1.538, 4.44, -7.247], [0.0, 1.776, -7.242], [-0.0, 1.776, -5.351], [1.538, 4.44, -5.354], [-1.538, 4.44, -5.357], [1.538, 0.888, -4.72], [-1.539, 0.887, -4.72], [-0.001, 3.553, -4.72], [1.538, 0.888, -2.832], [-1.538, 0.888, -2.832], [0.0, 3.552, -2.832], [-1.538, 2.664, -2.209], [0.0, 0.0, -2.209], [1.538, 2.664, -2.209], [-1.538, 2.664, -0.315], [0.0, 0.0, -0.315], [1.538, 2.664, -0.315], [1.538, 0.888, 0.315], [-1.538, 0.888, 0.315], [0.0, 3.552, 0.315], [1.538, 0.888, 2.203], [-1.538, 0.888, 2.203], [0.0, 3.552, 2.203], [0.0, 1.776, 2.826], [1.538, 4.44, 2.826], [-1.538, 4.44, 2.826], [0.006, 1.783, 4.719], [1.532, 4.446, 4.721], [-1.538, 4.438, 4.72], [1.538, 0.892, 5.366], [-1.536, 0.894, 5.323], [-0.002, 3.555, 5.369], [-1.535, 0.898, 7.187], [1.539, 0.896, 7.267], [-0.0, 3.558, 7.272], [1.559, 2.684, 7.854], [-0.012, 0.016, 7.861], [-1.542, 2.655, 7.872], [1.856, 2.884, 9.712], [-1.6, 2.324, 9.743], [-0.281, 0.179, 9.73], [0.312, 2.077, 11.168], [-1.615, 4.051, 11.271], [1.0, 4.696, 11.802], [-1.303, 0.887, 12.35], [-0.261, 2.932, 13.781], [-2.565, 1.558, 14.222], [-0.188, 0.211, 14.229], [2.046, 1.557, 14.096], [-0.984, 1.575, 16.417], [-1.012, 4.206, 16.337], [1.29, 2.871, 16.357], [-3.297, 2.886, 16.436], [0.529, 4.21, 18.676], [0.541, 1.559, 18.676], [-1.778, 2.886, 18.676], [2.841, 2.876, 18.62]]}}], "notes_on_the_results": {"notes": ["the search could add or remove atoms at the chemical potentials given, as if from a reservoir, and the interface energy includes what that gained; had the two crystals been their only source, with pure elements left over, the same cells would give 1.81 J/m², or less if those elements reacted in turn"]}, "run_times": ["structure search with the learned potential PET-MAD, 3 runs (75 to 223 atoms): 425 to 1,960 s each on 16 vCPUs (AMD EPYC).", "r²SCAN relaxation in our DFT code, 2 runs (75 to 223 atoms): 60 to 486 s each on 16 vCPUs (AMD EPYC, Intel Xeon).", "r²SCAN single point in our DFT code (223 atoms): 1,354 s on 16 vCPUs (Intel Xeon).", "r²SCAN single point in our DFT code (75 atoms): 113 s on 16 vCPUs (AMD EPYC)."]}